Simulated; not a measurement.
{"material": "amorphous Ca₀.₇Si₀.₃O₀.₉₅N₀.₂₄ on GaN", "family": "amorphous insulators on GaN and silicon carbide", "design": {"channel": "GaN", "host": "Ca", "guest": "Si", "share": 0.3, "nitrogen": 0.2}, "what": "one cell of amorphous Ca₀.₇Si₀.₃O₀.₉₅N₀.₂₄", "formula": "Ca37N12O51Si16", "method": "Quenched from the melt with the learned potential PET-MAD, which also gave the vibrations, and relaxed with its cell in r²SCAN (our DFT code). The gap with vibrations is from one snapshot, so its difference from the gap at rest is noisy. A gap is at Γ. It passes over one filled level for every 20 anions, and up to as many empty ones that are spread over fewer than ten atoms. The optical permittivity is from r²SCAN in VASP.", "check_against_measurements": {"summary": "Barriers for holes were compared with 18 photoemission values from three groups, mostly of simple oxides on GaN. A change of insulator within one group's values was 0.63 eV off, against 1.03 eV for predicting no change, but among the metal oxides alone it was hardly better than predicting no change. Barriers for electrons failed the same check (1.6 eV off, no better than no change), and oxynitrides, the interface's own dipole and the other properties are unchecked.", "properties": {"barrier for holes": {"bar": "missed, with an error in a change of 0.63 eV, where 0.5 was allowed and predicting no change gives 1.03", "least_change_taken_as_resolved": "0.65 eV"}}, "failed": {"barrier for electrons": "an error in a change of 1.63 eV, against a bar of 0.50 and 1.60 for predicting no change"}}, "known_limit": "Against 12 measured cases on GaN and SiC, ten of this method's conduction edges were within about 0.8 eV, as often high as low. MgO's was about 3 eV too low, and that of an oxide of Al and Ti 1.5 eV too high. So a change in the barrier for electrons between insulators was no better than predicting none.", "caveats": ["By our own rule, a cell is partly crystallised if its cations' strongest Bragg peak is over half a perfect crystal's. Glassy ones have 0.15 to 0.4 of it, and some lie between.", "The hybrid's gaps of these glasses can miss those of real films by about 2 eV either way. Silica's is 9.9 eV against a measured 8.9 (Afanas'ev and Stesmans, 2000), and MgO's barriers on GaN are 2.3 eV for holes and 0.1 for electrons, against a measured 1.2 and 2.8 (Supardan and colleagues, 2019)."], "quench_ps": 14.1, "partly_crystallised": false, "gap_ev": {"r2scan": 2.93, "hse06": 3.736, "dielectric_dependent_pbe0": 5.056, "dielectric_dependent_pbe0_with_vibrations": 5.057}, "cations": {"Ca": {"anions_around": 5.784, "median_bond_angstrom": 2.407}, "Si": {"anions_around": 3.938, "median_bond_angstrom": 1.672}}, "largest_force_left_ev_angstrom": 0.054, "structure_from_learned_potential": {"lattice_angstrom": [[12.035, 0.0, 0.0], [0.0, 12.035, 0.0], [0.0, 0.0, 12.035]], "sites_fractional": [["N", 0.9126, 0.6209, 0.7831], ["Ca", 0.0061, 0.2537, 0.6973], ["N", 0.6011, 0.1615, 0.0603], ["O", 0.3988, 0.2578, 0.4958], ["Ca", 0.2809, 0.7035, 0.8702], ["O", 0.6553, 0.3036, 0.5956], ["Si", 0.9607, 0.6079, 0.3045], ["Si", 0.9872, 0.7267, 0.7318], ["Ca", 0.4016, 0.8741, 0.3417], ["Si", 0.2567, 0.0996, 0.7317], ["O", 0.1827, 0.01, 0.7999], ["Ca", 0.2601, 0.3041, 0.6034], ["O", 0.3442, 0.5355, 0.9553], ["Ca", 0.7144, 0.6027, 0.825], ["O", 0.6277, 0.0073, 0.6561], ["Si", 0.5687, 0.4641, 0.2348], ["Ca", 0.2154, 0.4105, 0.8571], ["Ca", 0.7112, 0.2798, 0.4058], ["N", 0.1506, 0.1429, 0.1599], ["Ca", 0.0071, 0.5064, 0.5715], ["O", 0.3565, 0.9975, 0.476], ["O", 0.6206, 0.7633, 0.7723], ["Si", 0.1496, 0.0497, 0.2622], ["O", 0.2121, 0.8272, 0.0017], ["O", 0.896, 0.7068, 0.3859], ["Ca", 0.2023, 0.7522, 0.5787], ["O", 0.7588, 0.7337, 0.5534], ["O", 0.2646, 0.7203, 0.3826], ["Ca", 0.7541, 0.1514, 0.6499], ["O", 0.5502, 0.7446, 0.4483], ["Si", 0.2299, 0.0327, 0.49], ["Ca", 0.9247, 0.1319, 0.1733], ["N", 0.9991, 0.7227, 0.5871], ["O", 0.2099, 0.349, 0.2559], ["O", 0.2031, 0.1076, 0.6019], ["O", 0.0906, 0.3385, 0.5569], ["O", 0.8788, 0.24, 0.3446], ["Ca", 0.189, 0.5467, 0.3724], ["Ca", 0.7383, 0.582, 0.0754], ["N", 0.9988, 0.4942, 0.3744], ["Si", 0.8846, 0.7611, 0.516], ["Ca", 0.4898, 0.1034, 0.5495], ["Ca", 0.053, 0.3022, 0.3857], ["O", 0.9318, 0.8509, 0.7673], ["Ca", 0.7153, 0.0093, 0.0531], ["Ca", 0.1892, 0.1464, 0.9581], ["Si", 0.1423, 0.2858, 0.1522], ["O", 0.572, 0.9539, 0.3402], ["O", 0.022, 0.0095, 0.2914], ["Si", 0.5805, 0.2404, 0.1765], ["O", 0.999, 0.1737, 0.8773], ["Ca", 0.7071, 0.6391, 0.3848], ["O", 0.1923, 0.1136, 0.3833], ["O", 0.0681, 0.6774, 0.2577], ["Ca", 0.4821, 0.4493, 0.8381], ["Ca", 0.3303, 0.4231, 0.109], ["O", 0.2003, 0.5585, 0.5668], ["O", 0.8918, 0.8946, 0.4905], ["O", 0.7072, 0.4707, 0.4839], ["O", 0.3487, 0.6724, 0.6882], ["Ca", 0.5468, 0.0792, 0.8165], ["Ca", 0.4914, 0.6446, 0.0575], ["O", 0.4154, 0.5518, 0.5246], ["Ca", 0.3667, 0.2437, 0.316], ["Ca", 0.9848, 0.343, 0.9791], ["N", 0.1834, 0.3297, 0.0252], ["N", 0.7668, 0.1137, 0.8386], ["O", 0.8645, 0.5822, 0.2121], ["O", 0.0317, 0.4214, 0.8055], ["Si", 0.4713, 0.1944, 0.0108], ["O", 0.4412, 0.2699, 0.1262], ["Si", 0.3231, 0.5558, 0.6231], ["O", 0.8409, 0.4544, 0.914], ["Ca", 0.2161, 0.7618, 0.1777], ["Ca", 0.4393, 0.6399, 0.3431], ["N", 0.5662, 0.18, 0.3012], ["Si", 0.8784, 0.1258, 0.9225], ["Si", 0.6457, 0.0639, 0.3227], ["O", 0.7528, 0.0457, 0.2398], ["O", 0.1171, 0.7435, 0.7757], ["Ca", 0.8656, 0.397, 0.2439], ["O", 0.0095, 0.3162, 0.1685], ["Ca", 0.6967, 0.3146, 0.954], ["Ca", 0.3727, 0.9082, 0.0414], ["O", 0.4926, 0.2698, 0.8999], ["Ca", 0.7528, 0.9196, 0.7753], ["N", 0.841, 0.4191, 0.6821], ["Ca", 0.5074, 0.4016, 0.4935], ["O", 0.4502, 0.7793, 0.9226], ["O", 0.6993, 0.0899, 0.4497], ["O", 0.3851, 0.0945, 0.9858], ["O", 0.6119, 0.5006, 0.9534], ["Ca", 0.6612, 0.8944, 0.5007], ["O", 0.3355, 0.4491, 0.7059], ["O", 0.1493, 0.9259, 0.506], ["Ca", 0.0682, 0.8926, 0.9048], ["O", 0.4008, 0.7663, 0.176], ["O", 0.8473, 0.2184, 0.024], ["O", 0.6091, 0.9305, 0.9154], ["N", 0.446, 0.4385, 0.2947], ["Si", 0.7147, 0.4283, 0.6177], ["O", 0.6203, 0.5046, 0.6863], ["N", 0.6066, 0.5948, 0.22], ["Ca", 0.5421, 0.6757, 0.618], ["O", 0.2253, 0.9383, 0.2513], ["O", 0.2244, 0.2249, 0.7779], ["Ca", 0.0589, 0.8384, 0.366], ["O", 0.9057, 0.0105, 0.9962], ["Si", 0.5811, 0.7997, 0.8969], ["O", 0.388, 0.0841, 0.7158], ["Ca", 0.8864, 0.0672, 0.4196], ["O", 0.6576, 0.7269, 0.9823], ["Si", 0.9083, 0.4816, 0.7953], ["Ca", 0.0176, 0.9666, 0.6382], ["O", 0.9266, 0.1161, 0.5966], ["N", 0.6576, 0.3616, 0.1906]]}, "structure_after_r2scan": {"lattice_angstrom": [[11.897, 0.171, -0.084], [0.171, 12.164, -0.233], [-0.084, -0.233, 11.971]], "sites_fractional": [["N", 0.9187, 0.626, 0.7787], ["Ca", 0.0027, 0.2625, 0.6932], ["N", 0.5963, 0.1577, 0.0523], ["O", 0.4016, 0.2588, 0.4969], ["Ca", 0.2813, 0.7043, 0.8751], ["O", 0.6636, 0.3025, 0.5946], ["Si", 0.9595, 0.6064, 0.305], ["Si", 0.9895, 0.7315, 0.7314], ["Ca", 0.4096, 0.8698, 0.3419], ["Si", 0.2568, 0.1019, 0.7319], ["O", 0.1812, 0.0142, 0.7948], ["Ca", 0.2617, 0.3021, 0.6072], ["O", 0.3438, 0.5336, 0.9597], ["Ca", 0.712, 0.5971, 0.8227], ["O", 0.626, 0.0024, 0.6513], ["Si", 0.569, 0.4575, 0.2354], ["Ca", 0.2187, 0.4075, 0.8622], ["Ca", 0.7122, 0.2719, 0.4055], ["N", 0.1487, 0.1473, 0.1627], ["Ca", 0.0063, 0.5141, 0.5752], ["O", 0.3564, 0.9932, 0.4772], ["O", 0.6151, 0.7566, 0.7755], ["Si", 0.1582, 0.0479, 0.2555], ["O", 0.2087, 0.8291, 0.0063], ["O", 0.8939, 0.7099, 0.3844], ["Ca", 0.2039, 0.7575, 0.5829], ["O", 0.7585, 0.738, 0.5556], ["O", 0.2527, 0.7271, 0.3846], ["Ca", 0.7526, 0.144, 0.6503], ["O", 0.5468, 0.7461, 0.4443], ["Si", 0.228, 0.032, 0.4899], ["Ca", 0.9307, 0.1344, 0.1703], ["N", 0.001, 0.728, 0.5862], ["O", 0.2092, 0.352, 0.2614], ["O", 0.2036, 0.1126, 0.601], ["O", 0.0916, 0.3447, 0.5594], ["O", 0.8841, 0.2359, 0.3444], ["Ca", 0.1883, 0.5467, 0.375], ["Ca", 0.7416, 0.5794, 0.0726], ["N", 0.9983, 0.4971, 0.378], ["Si", 0.8838, 0.7653, 0.5166], ["Ca", 0.4878, 0.1018, 0.5495], ["Ca", 0.0561, 0.3044, 0.3869], ["O", 0.9308, 0.8549, 0.7684], ["Ca", 0.7241, 0.0126, 0.0438], ["Ca", 0.1839, 0.1478, 0.9568], ["Si", 0.1411, 0.2887, 0.1553], ["O", 0.5771, 0.9504, 0.3289], ["O", 0.0348, 0.9952, 0.2791], ["Si", 0.5779, 0.2336, 0.1739], ["O", 0.994, 0.1811, 0.8687], ["Ca", 0.7077, 0.6345, 0.3834], ["O", 0.1912, 0.1098, 0.383], ["O", 0.0652, 0.6707, 0.2539], ["Ca", 0.4794, 0.447, 0.837], ["Ca", 0.3286, 0.4253, 0.1153], ["O", 0.1972, 0.5655, 0.5683], ["O", 0.886, 0.8969, 0.4921], ["O", 0.7117, 0.4645, 0.4807], ["O", 0.3504, 0.6727, 0.6936], ["Ca", 0.5486, 0.0726, 0.8204], ["Ca", 0.4917, 0.6419, 0.0585], ["O", 0.4113, 0.5549, 0.5223], ["Ca", 0.3672, 0.2435, 0.3158], ["Ca", 0.9813, 0.3478, 0.9807], ["N", 0.182, 0.3302, 0.0294], ["N", 0.7639, 0.1033, 0.8398], ["O", 0.8594, 0.5775, 0.2158], ["O", 0.0363, 0.4247, 0.8114], ["Si", 0.4628, 0.1937, 0.008], ["O", 0.4361, 0.2669, 0.1279], ["Si", 0.3219, 0.5581, 0.6243], ["O", 0.8466, 0.4721, 0.9185], ["Ca", 0.212, 0.7625, 0.1794], ["Ca", 0.4344, 0.6366, 0.3425], ["N", 0.5652, 0.1742, 0.2966], ["Si", 0.8797, 0.1287, 0.9186], ["Si", 0.6484, 0.0597, 0.3165], ["O", 0.7571, 0.0443, 0.2334], ["O", 0.1202, 0.7491, 0.7766], ["Ca", 0.8601, 0.3967, 0.2537], ["O", 0.0063, 0.3202, 0.1701], ["Ca", 0.6876, 0.3128, 0.9626], ["Ca", 0.3648, 0.9136, 0.0565], ["O", 0.4802, 0.2716, 0.9017], ["Ca", 0.7465, 0.9063, 0.7667], ["N", 0.8436, 0.4247, 0.6867], ["Ca", 0.5071, 0.4025, 0.498], ["O", 0.4493, 0.7826, 0.9331], ["O", 0.7026, 0.0857, 0.4454], ["O", 0.3785, 0.0939, 0.9822], ["O", 0.6126, 0.4958, 0.9506], ["Ca", 0.6638, 0.8944, 0.4918], ["O", 0.3354, 0.4514, 0.7028], ["O", 0.1454, 0.9306, 0.507], ["Ca", 0.0674, 0.898, 0.9072], ["O", 0.3958, 0.7521, 0.1821], ["O", 0.846, 0.2227, 0.0217], ["O", 0.6136, 0.9253, 0.9161], ["N", 0.4476, 0.4347, 0.2981], ["Si", 0.7187, 0.4272, 0.6158], ["O", 0.6171, 0.5044, 0.6787], ["N", 0.6053, 0.5852, 0.2189], ["Ca", 0.5389, 0.6797, 0.6157], ["O", 0.2525, 0.9498, 0.2329], ["O", 0.2244, 0.2269, 0.7814], ["Ca", 0.0579, 0.8306, 0.371], ["O", 0.921, 0.0206, 0.9941], ["Si", 0.5802, 0.7972, 0.9024], ["O", 0.3896, 0.0837, 0.7154], ["Ca", 0.8942, 0.0641, 0.4152], ["O", 0.6587, 0.7227, 0.9849], ["Si", 0.9142, 0.4904, 0.7989], ["Ca", 0.0167, 0.9737, 0.646], ["O", 0.9273, 0.1205, 0.594], ["N", 0.6564, 0.3517, 0.1887]]}, "run_times": ["r²SCAN and HSE06 on the channel's crystal in our DFT code (4 atoms): 11 s on 16 vCPUs (Intel Xeon).", "melt, quench and vibrations of the glass with PET-MAD, 6 runs (116 atoms): 1,782 to 2,125 s each on 4 vCPUs (AMD EPYC).", "r²SCAN relaxation of the glass in our DFT code, 6 runs (116 atoms): 128 to 1,029 s each on 16 vCPUs (AMD EPYC, Intel Xeon).", "levels of the glass in our DFT code, once with HSE06 and twice with dielectric-dependent PBE0, 6 runs (116 atoms): 261 to 667 s each on 16 vCPUs (AMD EPYC, Intel Xeon).", "melt and quench of the insulator on the channel with PET-MAD, 10 runs (300 atoms): 845 to 1,968 s each on 16 vCPUs (AMD EPYC, Intel Xeon).", "r²SCAN relaxation of the stack in our DFT code, 10 runs (390 atoms): 412 to 1,618 s each on 16 vCPUs (AMD EPYC, Intel Xeon)."]}